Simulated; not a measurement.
{"formula": "YbIn2S4", "space_group": "Cccm", "property": "refractive index and optical absorption", "method": {"name": "r²SCAN by independent particles, moved to HSE06's gap, without excitons, local fields, phonons or spin–orbit coupling", "program": "dft"}, "notes": ["The remaining notes are on the crystal's structure and ground state.", "r²SCAN binds trivalent Yb too weakly, by about 0.6 eV for each Yb atom beyond its usual error, and divalent YbCl₂ by 0.4, in our tests against measurement.", "r²SCAN puts ytterbium's filled 4f states too high, so the real gap may be much wider than r²SCAN's."], "caution": "Some of these results are doubtful; see the notes after them.", "structure": {"cell": {"a": 6.573, "b": 10.042, "c": 10.129}, "sites": [["Yb", "4a", 0, 0, 0.25], ["In", "8l", 0.0043, 0.2844, 0], ["S", "8k", 0.25, 0.25, 0.1848], ["S", "8l", 0.2092, 0.9322, 0]], "relaxed_in": "r²SCAN", "starting_structure": "a calculated one from the Materials Project"}, "values": {"refractive_index_at_589_nm": null, "onset_of_direct_absorption_at_1_per_μm_eV": null}, "ground_state": {"method": "r²SCAN", "program": "dft", "energy_above_hull_meV_per_atom": 66, "magnetic_order": "none"}, "notes_on_the_results": {"notes": ["The unshifted direct gap is under 0.15 eV. The dipoles grow as one over that gap, and a shift doesn't shrink them, so the absorption near the edge can be far too high. So none of the figures in these notes is given as a value.", "Optical spectrum by independent particles, in the DFT code with r²SCAN, without excitons, local fields, phonons or spin–orbit coupling. Every transition is moved up by 1.48 eV, which makes the least direct gap 1.54 eV, as in HSE06. The band gap in HSE06 is 1.52 eV, and without phonons nothing is absorbed between the two.", "The transition across r²SCAN's least direct gap, at Γ, is weak: its Kane energy 2|p|²/m is 0.08 eV, as a mean over polarisations (0.10 along a, 0.07 along b and 0.08 along c). That is summed over the 14 transitions within about 0.03 eV of the lowest. The first one at that point whose mean Kane energy is 1 eV or more lies 2.53 eV higher.", "Averaged over polarisations, absorption reaches 1 per μm (10⁴ cm⁻¹) at 1.54 eV, which is 0.02 eV above the band gap of 1.52 eV, and 10 per μm at 1.65 eV. At 589 nm (2.10 eV) it is 19 per μm.", "The polarisations' onsets lie close together: their spread, from where one reaches 1 per μm to where all do, is 0.03 eV.", "Up to 9 eV, the mean ε₂ has peaks of 9.5 at 1.8 eV, 9.3 at 5.9 eV and 9.5 at 7.8 eV.", "With the ions held, the mean permittivity is 7.44 in the static limit, for a long-wave index of 2.73 and a birefringence of 0.480. At 589 nm the mean refractive index is 2.26 (2.13 along a, 2.38 along b and 2.32 along c), with a birefringence of 0.256. That photon's energy lies above the direct gap, so the index there is the real part of a complex one, and can change fast with the wavelength. The mean index doesn't rise from 656 nm to 486, where it is 2.35 and 2.11, so it has no Abbe number.", "Sunlight (AM1.5G) offers 28.5 mA/cm² above the band gap of 1.52 eV, of which a film 500 nm thick on a mirror, with no reflection at its front, absorbs 27.4. With only the radiative loss of a perfect absorber with that gap, the film's efficiency would be 30.7%.", "The shift exceeds the gap that it corrects, so the strength of the absorption near the edge is uncertain. r²SCAN misplaces the f levels of Yb, so the transitions from or to them are unreliable."], "on_the_method": {"known_error": "Our tests don't cover a spectrum that fails its checks."}}, "run_times": {"this_property": ["HSE06 single point with band energies (14 atoms, 63 k-points, bands at 7 k-points): 5.8 min on 16 vCPUs (AMD EPYC).", "r²SCAN single point with independent-particle optics, 2 runs (14 atoms, 180 k-points): 54 s (1 k-point for the optics, 28 empty bands) and 27 min (72 empty bands) on 4 vCPUs (AMD EPYC).", "Together these used 3.4 vCPU-hours."]}}